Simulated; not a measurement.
{"formula": "RuAsSe", "space_group": "P2_1/c", "property": "refractive index and optical absorption", "method": {"name": "r²SCAN by independent particles, moved to HSE06's gap, without excitons, local fields, phonons or spin–orbit coupling", "program": "dft", "known_error": "In our tests on 54 crystals with direct gaps over 1.2 eV, it missed the refractive index measured below the gap by 3% on average, while Abbe numbers were about a quarter too high, and absorption near the edge was often only half the measured."}, "notes": ["The onsets share the error of HSE06's gap. In our tests on 13 compounds of Ru, Rh or Os without moments, to which it gave under 2.3 eV, HSE06's gap was always wider than the measured one, by 0.35 eV on average.", "Coordinates of k are in the reciprocal axes of the conventional cell."], "caution": "The crystal's structure or ground state is in some doubt; see the notes after the results.", "structure": {"cell": {"a": 6.104, "b": 6.087, "c": 6.173, "beta": 112.47}, "sites": [["Ru", "4e", 0.225, 0.0022, 0.2064], ["As", "4e", 0.3549, 0.1316, 0.6218], ["Se", "4e", 0.1599, 0.6274, 0.3136]], "relaxed_in": "r²SCAN", "starting_structure": "a calculated one from the Materials Project"}, "values": {"refractive_index_at_long_wavelengths": 4.1, "electronic_permittivity": 16.8, "refractive_index_at_589_nm": 4.7, "refractive_index_at_589_nm_by_polarisation": {"along b": 4.42, "at 38° from c": 4.57, "at 16° from a": 5.12}, "birefringence_at_long_wavelengths": 0.128, "birefringence_at_589_nm": 0.703, "abbe_number": null, "onset_of_direct_absorption_at_1_per_μm_eV": 1.65, "onset_above_band_gap_eV": 0.42, "onset_of_direct_absorption_at_10_per_μm_eV": 1.79, "direct_absorption_at_589_nm_per_μm": 23, "efficiency_of_an_ideal_solar_cell_0.5_μm_thick_by_direct_absorption_percent": 20.6}, "ground_state": {"method": "r²SCAN", "program": "dft", "energy_above_hull_meV_per_atom": 60, "magnetic_order": "none"}, "notes_on_the_results": {"notes": ["Every transition is moved up by 0.53 eV, which makes the least direct gap 1.59 eV, as in HSE06. The band gap in HSE06 is 1.23 eV, and without phonons nothing is absorbed between the two.", "The transition across r²SCAN's least direct gap, at a point near k = (0.42, 0, −0.12), is weak: its Kane energy 2|p|²/m is 0.02 eV, as a mean over polarisations. The first transition at that point whose mean Kane energy is 1 eV or more lies 2.00 eV higher.", "Some polarisation reaches 1 per μm at 1.62 eV, and at 1.83 eV all of them do, a spread of 0.21 eV. The first polarisation lies along b and the last along a, 90° apart.", "Up to 9 eV, the mean ε₂, smoothed, has a peak of 26 at 3.8 eV.", "Light of 589 nm lies above the direct gap, so the index there is the real part of a complex one, which we haven't tested and which can change fast with the wavelength. The mean index doesn't rise from 656 nm to 486, where it is 5.13 and 4.68, so it has no Abbe number.", "Sunlight (AM1.5G) offers 38.7 mA/cm² above the band gap of 1.23 eV, of which a film 500 nm thick on a mirror, with no reflection at its front, absorbs 24.4 by direct transitions. With only the radiative loss of a perfect absorber with that gap, a film's efficiency would be 20.6%. With so indirect a gap a real film also absorbs with a phonon's help, as silicon does, and could be far more efficient.", "The remaining notes are on the crystal's structure and ground state.", "The crystal lies 60 meV per atom above another structure of this formula, one from our own calculations in space group P2_1/c too but with its atoms arranged differently.", "At its size, the gap in r²SCAN is typically 20 to 40% too narrow, by our tests, and can be under half the real one."]}, "run_times": {"this_property": ["HSE06 single point with band energies (12 atoms, 72 k-points, bands at 7 k-points): 40 s on 16 vCPUs (AMD EPYC).", "r²SCAN single point with independent-particle optics, 2 runs (12 atoms, 150 k-points): 43 s (1 k-point for the optics, 37 empty bands) and 14 min (63 empty bands) on 4 vCPUs (AMD EPYC).", "Together these used 71 vCPU-minutes."]}}